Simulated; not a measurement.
{"property": "core-level binding energies and their shifts (XPS)", "surface": "bare Cu(111)", "species": "GaCl3 (gallium trichloride), after a reaction on the surface. It is split into ClGa (bonded to the surface's Cu) and 2 × Cl (bonded to the surface's Cu). Within the adsorbate 2 Ga–Cl bonds opened.", "structure_from": "r²SCAN+rVV10 in our DFT code relaxed it, after a search with a learned potential. That search was for the whole adsorbate and met this product on the way, so other products may lie lower, and the barrier to it wasn't calculated. In that functional it lies at -2.60 eV from the clean slab and the free adsorbate.", "series": ["Core levels of the products of the adsorption of compounds of Ga on bare Cu(111), changing the ligands", "Core levels of the products of the adsorption of the compounds MCl3 on bare Cu(111), changing the central atom M", "Core levels of the products of the adsorption of GaCl3 on the close-packed faces of bare metals, changing the metal", "Core levels of the products of the adsorption of GaCl3 on the metals, nitrides and oxides that meet in selective deposition, changing the surface"], "slab": "The slab was cut from the bulk crystal, with 4 atomic layers. The lowest 2 are held at the bulk's places. Here its cell has 64 Cu, Ga and 3 Cl in all, on 0.88 nm², which makes 1.14 of the added species per nm².", "definition": "A binding energy is the energy that takes one electron out of that atom's core shell, with the other electrons relaxed and the nuclei held, as in the main line of an X-ray photoelectron spectrum (XPS). It counts from the Fermi level. For a shift from a gas, the clean face's work function is added. A shift is this line less the other, so that a positive one is a higher binding energy. Its initial-state part is the change in the depth of the shell's Kohn–Sham level without a hole, and its final-state part is the rest, which is negative where the hole is better screened. Satellites, multiplets and vibrations are left out.", "method": "Plane-wave PAW DFT in VASP 6.6.1, in r²SCAN, RPBE and PBEsol, all on that one structure, with a cutoff of 450 eV, real-space projectors, Gaussian smearing of 0.15 eV, a shifted 4×4 mesh, and the Coulomb kernel cut off across the vacuum. The PAW files are Cu, Ga_d and Cl_GW. Each energy is the difference of two self-consistent total energies, with and without the hole (ΔSCF). The hole is spherical and has no spin, and the rest of the core is frozen. The runs have no spin. The electron goes to the Fermi level. Our own classical correction, for a charge and its mirror image with the calculated dipole, takes out the repulsion of the hole's periodic images. Charges are Bader's, from critic2, and count the hole's own. They're only a rough guide to a shift, since a hole makes its atom's basin swell, and the border between two atoms of one element moves easily. So a species' gain of Bader electrons overstates what the hole draws from the slab, most of all where its atom is bonded to the surface. A bond here is a distance within about 0.4 Å of the sum of two covalent radii.", "scale": "The calculation gives only differences, so each functional is made to match one measured line of each element, which no shift depends on: Ga 2p3/2 at 1116.4 eV from the Fermi level in gallium (as given by the X-Ray Data Booklet); Cl 2p3/2 at 207.39 eV in HCl gas (as given by Beach, 1985); Cu 2p3/2 at 932.7 eV from the Fermi level in copper (as given by the X-Ray Data Booklet).", "known_errors": "Our lab check was on faces of metals, clean and with atoms or small molecules. r²SCAN missed 19 measured shifts of the substrate's own top atoms by 0.07 eV on average, or 20% of their mean size (RPBE by 0.06 eV and PBEsol by 0.06 eV), and by 0.1 at most, and had the right sign in 15 of the 15 of 0.2 eV or more. It missed 34 binding energies by 0.20 eV on average, or 0.05% (RPBE by 0.26 eV and PBEsol by 0.27 eV), and by 0.7 at most. In a change of those from one species or surface to another it missed by 0.29 eV, or 23% of the changes' mean size. That met our own marks. It had no case like this one, with such a species on this sort of substrate, so these values' errors may be larger. The scale of Ga is set in a metallic crystal, and carries over to other materials less well. On such scales r²SCAN's binding energies of gases were off from measurements by -0.1 to +0.1 eV for Sn, -1.2 to -0.3 eV for Ti, -1.1 to -0.3 eV for Cr, +0.3 to +0.4 eV for Fe and +0.2 to +0.9 eV for Co (at most 0.3%), and no other element was tested. A distance between such a line and another element's has that error too, and shifts between like compounds should be surer. On the molecules by which we chose the PAW files, r²SCAN's shifts differed on average from those of all-electron PySCF, whose whole core relaxes, by 0.04 eV for Ga (2%; 4 molecules; 0.29 eV in the final-state part alone), 0.09 eV for Cl (3%; 7 molecules; 0.03 eV in the final-state part alone) and 0.09 eV for Cu (16%; 3 molecules; 0.10 eV in the final-state part alone). In tests on Al, Cu or Ru, a line moved by 0.02 eV on average and 0.07 at most with the holes twice as far apart, at the same coverage (6 holes, in PBEsol); by 0.01 eV on average and 0.02 at most with a finer k-mesh (6 holes, in PBEsol); by 0.04 eV on average and 0.14 at most with a cutoff of 600 eV and exact projectors (6 holes, in r²SCAN). At the top of a tall species the holes' distance moved one by 0.11 eV. No thicker slab of a metal was tested. No shift of a surface species from a free molecule was checked against measurements, and such a one also has the error of the face's vacuum level. The lines are for this coverage, and include the field of the species in the other cells. In three PBEsol tests outside metals, a quarter of the coverage moved a line by 0.14 to 0.37 eV, or 14 to 27% of the species' change to the vacuum level. A line also depends on its structure: bonds 0.02 Å shorter moved one molecule's Hf 4f by 0.22 eV.", "substrate": {"about": "Its own lines are of a hole in a supercell of 64 atoms of the bulk crystal, at the slab's calculated lattice. The scales' crystals have lattices of their own, so even a pure metal's line can differ a little from the one that sets its scale.", "binding_energy_eV": {"Cu 2p3/2": {"r²SCAN": 932.8, "RPBE": 932.81, "PBEsol": 932.81}}, "clean_face's_work_function_eV": {"r²SCAN": 4.85, "RPBE": 4.61, "PBEsol": 4.92}, "work_function_with_the_species_in_r²SCAN_eV": 5.38}, "lines": [{"line": "Ga 2p3/2", "atom": "Ga1", "which_is": "Ga in ClGa, bonded to Cl, and to 3 Cu of the surface", "atoms_like_it_with_itself": 1, "bond_lengths_ang": {"Cl": [2.12], "surface Cu": [2.38, 2.39, 2.43]}, "height_over_the_clean_face's_outermost_heavy_atom_ang": 1.9, "binding_energy_eV": {"r²SCAN": 1116.89, "RPBE": 1116.88, "PBEsol": 1116.86}, "in_r²SCAN": {"bader_charge_without_and_with_the_hole_e": [0.72, 0.6], "species'_gain_of_bader_electrons_with_the_hole": 1.08, "correction_for_the_hole's_images_already_included_eV": 0.0}}, {"line": "Cl 2p3/2", "atom": "Cl2", "which_is": "Cl, bonded to 3 Cu of the surface", "atoms_like_it_with_itself": 2, "bond_lengths_ang": {"surface Cu": [2.34, 2.36, 2.39]}, "height_over_the_clean_face's_outermost_heavy_atom_ang": 1.9, "binding_energy_eV": {"r²SCAN": 198.27, "RPBE": 198.35, "PBEsol": 198.35}, "in_r²SCAN": {"bader_charge_without_and_with_the_hole_e": [-0.53, -0.02], "species'_gain_of_bader_electrons_with_the_hole": 0.56, "correction_for_the_hole's_images_already_included_eV": -0.01}}, {"line": "Cl 2p3/2", "atom": "Cl3", "which_is": "Cl in ClGa, bonded to Ga", "atoms_like_it_with_itself": 1, "bond_lengths_ang": {"Ga": [2.12]}, "height_over_the_clean_face's_outermost_heavy_atom_ang": 4.0, "binding_energy_eV": {"r²SCAN": 198.49, "RPBE": 198.58, "PBEsol": 198.54}, "in_r²SCAN": {"bader_charge_without_and_with_the_hole_e": [-0.54, 0.05], "species'_gain_of_bader_electrons_with_the_hole": 0.83, "correction_for_the_hole's_images_already_included_eV": -0.14}}, {"line": "Cu 2p3/2", "atom": "Cu4", "which_is": "surface Cu bonded to 9 Cu, and to Ga of the species", "atoms_like_it_with_itself": 3, "bond_lengths_ang": {"Cu": "2.46 to 2.55", "species Ga": [2.39]}, "height_over_the_clean_face's_outermost_heavy_atom_ang": 0.0, "binding_energy_eV": {"r²SCAN": 932.96, "RPBE": 932.97, "PBEsol": 932.96}, "shifts": [{"from": "the substrate's own line", "eV": {"r²SCAN": 0.15, "RPBE": 0.16, "PBEsol": 0.15}, "initial-state_part_in_r²SCAN_eV": 0.14, "final-state_part_in_r²SCAN_eV": 0.01}], "in_r²SCAN": {"bader_charge_without_and_with_the_hole_e": [-0.09, 0.41], "range_of_the_like_atoms'_initial-state_shifts_from_this_one_eV": [-0.11, 0.03], "correction_for_the_hole's_images_already_included_eV": 0.0}}, {"line": "Cu 2p3/2", "atom": "Cu5", "which_is": "surface Cu bonded to 9 Cu, and to Cl of the species", "atoms_like_it_with_itself": 6, "bond_lengths_ang": {"Cu": "2.46 to 2.59", "species Cl": [2.39]}, "height_over_the_clean_face's_outermost_heavy_atom_ang": 0.1, "binding_energy_eV": {"r²SCAN": 932.56, "RPBE": 932.57, "PBEsol": 932.57}, "shifts": [{"from": "the substrate's own line", "eV": {"r²SCAN": -0.24, "RPBE": -0.24, "PBEsol": -0.24}, "initial-state_part_in_r²SCAN_eV": -0.37, "final-state_part_in_r²SCAN_eV": 0.13}], "in_r²SCAN": {"bader_charge_without_and_with_the_hole_e": [0.14, 0.63], "range_of_the_like_atoms'_initial-state_shifts_from_this_one_eV": [-0.03, 0.05], "correction_for_the_hole's_images_already_included_eV": 0.0}}], "agreement_of_the_functionals": {"shifts_whose_sign_they_agree_on": 2, "shifts_whose_sign_they_disagree_on": 0, "their_mean_span": "0.00 eV, or 2% of the shifts' mean size"}, "clean_face's_top_atoms'_binding_energies_in_r²SCAN_eV": ["Cu bonded to 9 Cu, 0.0 Å deep: 932.48", "Cu bonded to 12 Cu, 2.0 Å deep: 932.77"], "structure": {"about": "In Å, with z along the outward normal. The atoms with lines are numbered, and the rest of the species and the slab's nearest atoms follow.", "cell_ang": [[10.07, 0.0, 0.0], [-5.035, 8.721, 0.0], [0.0, 0.0, 21.0]], "atoms": ["Ga1 0.00 0.00 0.00", "Cl2 3.86 2.16 0.00", "Cl3 0.17 -0.01 2.11", "Cu4 0.03 -1.45 -1.90", "Cu5 2.53 2.96 -1.83", "Cl 3.88 -2.14 -0.01", "Cu 3.83 0.74 -1.86", "Cu 5.15 -1.41 -1.84", "Cu 5.12 2.96 -1.83", "Cu 3.83 -3.65 -1.84", "Cu 2.52 -1.42 -1.82", "Cu -1.23 0.77 -1.89", "Cu 1.28 0.77 -1.92", "Cu 1.33 5.11 -1.91", "Cu -1.21 -3.58 -1.90", "Cu -2.44 -1.42 -1.87", "Cu 0.06 -2.88 -3.93", "Cu 1.33 3.65 -3.90", "Cu 0.04 2.93 -1.89", "Cu -1.20 -0.70 -3.95", "Cu 1.34 -0.71 -3.91", "Cu 1.29 -3.61 -1.92", "Cu 3.84 3.65 -3.90", "Cu 2.58 1.48 -3.91", "Cu -3.69 0.76 -1.91", "Cu -2.46 -2.88 -3.92", "Cu 2.59 -2.88 -3.91", "Cu 0.06 1.48 -3.95"]}, "run_times": ["the ground state of a slab in VASP, in PBEsol and then RPBE and then r²SCAN (68 atoms): 1,690 s on 16 vCPUs (AMD EPYC).", "a core hole of a slab in VASP, in PBEsol and then RPBE and then r²SCAN, 5 runs (68 atoms): 1,248 to 2,634 s each on 16 vCPUs (AMD EPYC)."]}